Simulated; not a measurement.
{"reaction": "Y(acac)3 → Y(acac)2 + acac", "what": "Loss of acac from tris(acetylacetonato)yttrium as a radical, in the gas", "ligands": {"acac": "acetylacetonato"}, "about": "Each species is calculated as one uncharged molecule in vacuum, in its lowest form found, whatever its form in a real solid, liquid or vapour. Molecules are chosen to fill series, and some have never been made.", "series": ["Loss of acac from M(acac)3 as a radical, in the gas", "Loss of X from YX3 as a radical, in the gas"], "method": {"program": "The DFT code, in Gaussian basis sets, with all electrons and scalar relativity (X2C).", "structures": "Shapes, conformers and spins were searched with the learned potential OrbMol-v2. The lowest few of each spin were then relaxed in PBE0-D3(BJ), which also gave the harmonic vibrations. That used x2c-TZVPPall on C and H, and the energies' basis on other atoms.", "energies": "Single points on those structures, each with a search for lower electronic states, in x2c-TZVPPall (quadruple zeta from K on) with added diffuse functions, and with no counterpoise correction. Open shells are unrestricted, and so is a singlet where that lowers it. Each species has the spin that is lowest in ωB97M-V, which is the main method. ωB97M(2) is a double hybrid. Its second-order term can fail badly for a partly filled d shell, above all in the first row.", "thermal_terms": "An ideal gas at 1 bar, of rigid rotors with PBE0-D3(BJ)'s unscaled harmonic vibrations. The entropy of modes under about 100 cm⁻¹ is damped by Grimme's formula. Only one conformer counts, so entropies and free energies of floppy molecules are rough. All the methods share these terms, and the spin–orbit shift.", "charges_and_bond_orders": "Intrinsic charges and spin populations come from the DFT code's own form of intrinsic atomic orbitals, and bond orders are Wiberg–Mayer indices in similar orbitals.", "spin_orbit_coupling": "Its shift is that of self-consistent two-component PBE0, in a triple-zeta basis with spin–orbit core potentials on heavy atoms. A light degenerate radical has its first-order lowering instead, and a free F, Cl or Br atom has its hydride's shift plus that lowering (an atom's from the DFT code's built-in PBE atom)."}, "check_against_measurements": "This reaction counts as unchecked, as the check had too few cases like it. On 30 measured transition metals' bond enthalpies (nearly all to F, Cl or methyl, and none of them to Zr or Hf), ωB97M-V is off by a mean of 18 kJ/mol (4.8%), and passes the marks that were set beforehand.", "check_of_the_search": "Of 139 random reactions that were searched again, with 2.5 times the effort and other random starts, 0 of 263 species and 2 of 32 saddles came out over 4 kJ/mol lower. The largest fall in a barrier was 41 kJ/mol (13%). The reaction enthalpies moved by a mean of 0.1 kJ/mol (0.04%). That leaves out 1 whose repeat hadn't ended.", "doubts": ["Some of these results are doubtful; see the notes after them."], "products_less_reactants": {"enthalpy_at_298_K_kJ_per_mol": {"ωB97M-V": 543.5, "PBE0-D3(BJ)": 478.4, "r²SCAN-D4": 465.2, "ωB97M(2)": 538.5}, "agreement": "The 4 values agree on its sign. They span 78 kJ/mol, or 14% of ωB97M-V's.", "its_parts_kJ_per_mol": {"ωB97M-V electronic energy": 560.3, "spin–orbit shift": -0.1, "PBE0-D3(BJ) zero-point energy": -15.6, "heating to 298 K": -1.1}, "PBE0-D3(BJ)_entropy_at_298_K_J_per_mol_K": 197, "ωB97M-V_Gibbs_energy_at_1_bar_kJ_per_mol": {"298 K": 485, "500 K": 441, "700 K": 397}, "D3(BJ)_dispersion's_part_of_PBE0's_value_kJ_per_mol": 16.8}, "the_broken_bond_in_PBE0-D3(BJ)": {"ligand": "acac", "binds": "by 2 of its 2 possible donor atoms", "distances_Å": {"Y–O": [2.243, 2.244]}, "sum_of_those_bonds'_orders": 0.87, "ligand's_intrinsic_charge_e": -0.49, "ligand's_Bader_charge_e": -0.78, "electronic_energy_to_part_the_unrelaxed_fragments_kJ_per_mol": 619, "their_relaxation_afterwards_kJ_per_mol": {"the rest": -69, "the ligand": -55}}, "ceilings_on_the_rate": {"method": "A rough ceiling, as no path was searched: the equilibrium constant, times the rate at which the two products would rejoin if every collision of hard spheres 5 Å across did so, and at most kT/h. A barrier to rejoining, a change of spin or the need to line up makes the real rate lower, perhaps by powers of ten. It's the forward rate alone, in the high-pressure limit, so a small molecule at a reactor's pressure can be far slower, and a surface far faster. The rates aren't checked against measurements, and an error of 10 kJ/mol changes one 8-fold at 300 °C. The methods share their entropies, whose error can be tenfold too, and isn't in the spread.", "200 °C": {"log10_of_the_rate_per_s": {"ωB97M-V": -39.7, "PBE0-D3(BJ)": -32.5, "r²SCAN-D4": -31.1, "ωB97M(2)": -39.2}, "spread_across_methods_in_powers_of_ten": 8.6, "in_ωB97M-V": {"set_by": "the products' parting", "ΔH_kJ_per_mol": 542, "log10_of_the_prefactor_of_exp(−ΔH/RT)_per_s": 20.1}}, "300 °C": {"log10_of_the_rate_per_s": {"ωB97M-V": -29.1, "PBE0-D3(BJ)": -23.2, "r²SCAN-D4": -22.0, "ωB97M(2)": -28.7}, "spread_across_methods_in_powers_of_ten": 7.1, "in_ωB97M-V": {"set_by": "the products' parting", "ΔH_kJ_per_mol": 541, "log10_of_the_prefactor_of_exp(−ΔH/RT)_per_s": 20.2}}, "400 °C": {"log10_of_the_rate_per_s": {"ωB97M-V": -21.7, "PBE0-D3(BJ)": -16.7, "r²SCAN-D4": -15.6, "ωB97M(2)": -21.3}, "spread_across_methods_in_powers_of_ten": 6.1, "in_ωB97M-V": {"set_by": "the products' parting", "ΔH_kJ_per_mol": 540, "log10_of_the_prefactor_of_exp(−ΔH/RT)_per_s": 20.2}}}, "species": [{"species": "Y(acac)3", "name": "tris(acetylacetonato)yttrium", "formula": "C15H21O6Y", "spin": "singlet", "starts_relaxed": {"by the learned potential": 32, "by DFT, until clearly higher": 1}, "in_PBE0-D3(BJ)": {"bonds_to_the_centre": [{"ligand": "acac", "count": 3, "binds": "by 2 of its 2 possible donor atoms", "distances_Å": {"Y–O": [2.243, 2.244]}, "sum_of_those_bonds'_orders": 0.87, "ligand's_intrinsic_charge_e": -0.49}], "angles_degrees": {"O–Y–O": [76, 92, 93, 102, 162]}, "centre's_charge_e": {"intrinsic": 1.46, "Bader": 2.35}, "dipole_moment_D": 0.02, "highest_filled_level_eV": -6.43, "orbital_gap_eV": 5.24, "zero_point_energy_kJ_per_mol": 884.5, "entropy_at_298_K_J_per_mol_K": 742, "strongest_harmonic_infrared_bands_[cm⁻¹,km/mol]": [[1452, 384], [1474, 261], [1513, 411], [1576, 1321], [1652, 2284]], "atoms_Å": "Y 0.000 0.000 0.000; C -4.315 -1.113 1.045; C -3.124 -0.209 0.934; O -2.073 -0.726 0.460; C -3.234 1.123 1.351; C -2.192 2.053 1.284; C -2.424 3.453 1.770; O -1.036 1.805 0.836; H -4.560 -1.496 0.052; H -5.185 -0.615 1.468; H -4.050 -1.974 1.662; H -4.183 1.453 1.748; H -2.212 4.151 0.957; H -3.438 3.610 2.131; H -1.713 3.670 2.570; C 2.299 -1.155 3.783; C 1.726 -1.365 2.414; O 1.072 -0.399 1.929; C 1.937 -2.586 1.763; C 1.454 -2.885 0.484; C 1.734 -4.234 -0.109; O 0.783 -2.090 -0.232; H 2.845 -2.022 4.150; H 1.488 -0.915 4.474; H 2.963 -0.289 3.759; H 2.507 -3.344 2.280; H 0.785 -4.724 -0.334; H 2.257 -4.103 -1.059; H 2.324 -4.869 0.548; C -0.554 0.526 -4.511; C 0.127 0.703 -3.187; O -0.443 0.173 -2.192; C 1.323 1.427 -3.124; C 2.043 1.649 -1.945; C 3.309 2.451 -1.996; O 1.704 1.216 -0.807; H -1.567 0.930 -4.447; H -0.021 1.009 -5.328; H -0.650 -0.542 -4.719; H 1.714 1.842 -4.042; H 3.205 3.316 -1.338; H 3.554 2.787 -3.002; H 4.128 1.847 -1.603"}}, {"species": "Y(acac)2", "name": "bis(acetylacetonato)yttrium", "formula": "C10H14O4Y", "spin": "doublet", "⟨S²⟩_in_ωB97M-V": 0.765, "starts_relaxed": {"by the learned potential": 32, "by DFT, until clearly higher": 1}, "in_PBE0-D3(BJ)": {"bonds_to_the_centre": [{"ligand": "acac", "count": 2, "binds": "by 2 of its 2 possible donor atoms", "distances_Å": {"Y–O": [2.134, 2.134]}, "sum_of_those_bonds'_orders": 1.23, "ligand's_intrinsic_charge_e": -0.71}], "angles_degrees": {"O–Y–O": [84, 123, 124]}, "centre's_charge_e": {"intrinsic": 1.41, "Bader": 2.2}, "centre's_intrinsic_spin_population": 0.25, "dipole_moment_D": 0.02, "highest_filled_level_eV": -3.23, "orbital_gap_eV": 1.3, "zero_point_energy_kJ_per_mol": 583.2, "entropy_at_298_K_J_per_mol_K": 566, "strongest_harmonic_infrared_bands_[cm⁻¹,km/mol]": [[123, 1174], [615, 721], [905, 1440], [1264, 1840], [1349, 1812]], "atoms_Å": "Y 0.000 0.000 0.000; C -4.234 -0.428 1.324; C -2.756 -0.276 1.462; O -2.096 -0.206 0.345; C -2.164 -0.216 2.726; C -0.807 -0.077 3.025; C -0.344 -0.030 4.444; O 0.130 0.020 2.130; H -4.461 -1.333 0.752; H -4.642 0.413 0.756; H -4.737 -0.482 2.288; H -2.835 -0.286 3.572; H 0.187 0.908 4.629; H -1.167 -0.118 5.150; H 0.371 -0.838 4.626; C 2.531 -2.280 -2.876; C 1.903 -1.085 -2.239; O 1.120 -1.335 -1.234; C 2.168 0.199 -2.725; C 1.665 1.411 -2.246; C 2.058 2.700 -2.889; O 0.848 1.516 -1.242; H 3.117 -2.830 -2.134; H 1.753 -2.962 -3.230; H 3.176 -2.013 -3.711; H 2.841 0.260 -3.569; H 2.531 3.353 -2.151; H 2.741 2.554 -3.724; H 1.166 3.223 -3.245"}}, {"species": "acac", "name": "the neutral radical of the acetylacetonato ligand", "formula": "C5H7O2", "smiles": "CC(=O)C=C(C)[O]", "spin": "doublet", "⟨S²⟩_in_ωB97M-V": 0.77}], "notes_on_the_results": {"doubts": ["Without the double hybrid the functionals' values of the reaction energy still span 78 kJ/mol, and no CCSD(T) decides between them."]}, "run_times": ["search over shapes, conformers and spins, with the learned potential OrbMol-v2, 3 runs (14 to 43 atoms): 49 to 572 s each on 4 vCPUs (AMD EPYC).", "PBE0-D3(BJ) relaxations and vibrations, in the DFT code (43 atoms): 573 s on 32 vCPUs (AMD EPYC).", "single points in four functionals, with PBE0's charges and bond orders, in the DFT code (43 atoms): 296 s on 32 vCPUs (AMD EPYC).", "PBE0-D3(BJ) relaxations and vibrations, in the DFT code (29 atoms): 674 s on 16 vCPUs (AMD EPYC).", "single points in four functionals, with PBE0's charges and bond orders, in the DFT code (29 atoms): 531 s on 16 vCPUs (AMD EPYC).", "PBE0-D3(BJ) relaxations and vibrations, in the DFT code (14 atoms): 62 s on 4 vCPUs (AMD EPYC).", "single points in four functionals, with PBE0's charges and bond orders, in the DFT code (14 atoms): 60 s on 4 vCPUs (AMD EPYC).", "PBE0 single points without and with spin–orbit coupling, in the DFT code, 2 runs (29 to 43 atoms): 54 to 217 s each on 16 vCPUs (AMD EPYC).", "PBE0 single points without and with spin–orbit coupling, in the DFT code (14 atoms): 97 s on 4 vCPUs (AMD EPYC).", "PBE0-D3(BJ) single points of the two unrelaxed fragments, in the DFT code (29 atoms): 40 s on 16 vCPUs (AMD EPYC)."]}